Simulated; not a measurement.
{"fragment": "SiH2OCH(CH2N(CH3)2)(CH3)", "formula": "SiC5H14NO", "face": "Cu(111)", "about": "Part of a network of reactions for the thermal atomic layer deposition of Cu on itself. The slab was cut from the crystal at rev-vdW-DF2's lattice (a = 3.608 Å), and is 6.2 Å thick, with its lowest 50% of atoms held. In rev-vdW-DF2's tests of this slab with Cl, CO and an adatom, a finer k-mesh than the energies' moved an energy of adsorption by up to 0.02 eV (1.4%), a wider cell (where the site was the same) by 0.03 eV (2.2%), and more held layers by 0.04 eV (3.0%), where the percentages are of those energies' mean size.", "method": "Plane-wave PAW DFT. rev-vdW-DF2 made the structures and vibrations, from starts that learned potentials proposed, and r²SCAN+rVV10, optB88-vdW and RPBE are single points on those structures. optB88-vdW is close kin to rev-vdW-DF2, so their agreement shows little, and RPBE has no dispersion, so it binds large fragments too weakly. A star marks what is adsorbed. Each fragment is alone in its cell on a clean face, where a film that grows is crowded and rough. Energies are electronic, with no zero-point energy unless they say so. The slab is Cu64, with its lowest 32 atoms held, in a cell of 0.90 nm² by 25 Å, with a dipole correction. Its k-mesh is 2×2 shifted for structures and 4×4 shifted for energies, which are extrapolated from a Gaussian smearing of 0.2 eV. Each energy had a search for lower electronic states. rev-vdW-DF2's also tested for a magnet, and the other methods have spin only where it found one. Free molecules and solids were relaxed in rev-vdW-DF2 too, in cells and meshes of their own, and each method has one cutoff for them and the slab. Atoms count as bonded within 1.22 times the sum of their covalent radii plus 0.1 Å, and hollows of different stacking aren't told apart. Wavenumbers are with the slab held still, so by the reduced mass the stretch of a bond to one of its atoms is too low, by up to about half where that atom is much the lighter.", "search": "The learned potential PET-MAD relaxed 112 starts, which were made by docking it at random sites. It then tried 96 changes to the lowest. Another learned potential relaxed 144 more starts. DFT relaxed 5 of the proposed structures.", "known_errors": ["Against 9 binding energies of H, O and small molecules on Ru, Rh and Ir, derived from measurements, the mean absolute error was 0.33 eV (29% of the mean size) in rev-vdW-DF2, 0.49 (43%) in r²SCAN+rVV10, 0.33 (29%) in optB88-vdW and 0.29 (25%) in RPBE. In rev-vdW-DF2, all of them were too strong. RPBE's error is mostly that of NH₃ and two alkanes, which it binds too weakly or not at all. In rev-vdW-DF2, 7 differences between them of over 0.2 eV (0.61 on average) were 25% off, and 100% had the right sign. So rev-vdW-DF2 missed our pass mark (0.2 eV and 25%, with differences under 50% off and 85% right in sign). Trends between faces are barely tested. No measured case had a halogen, a precursor or a large ligand, or was on Mo or a compound.", "A random 75 early fragments were searched again, about three times as hard and from another seed. In rev-vdW-DF2 that found a state over 0.1 eV lower (3% of a mean formation energy) in 6 of them, by at most 0.8 eV. The larger ones among them had had about 50 to 65 starts on PET-MAD, where later ones have 112."], "first_starts_that_became_something_else_on_PET-MAD": {"cyclo[CH(CH3)CH2N(CH3)2SiHO]* + H*": 2, "SiHOCH(CH2N(CH3)2)(CH3)* + H*": 2, "cyclo[CH(CH3)CH2N(CH3)2SiH2O]*": 1, "SiOCH(CH2N(CH3)2)(CH3)* + 2 H*": 1, "others": 1}, "formation_energy_eV": {"reaction": "5 CH4(g) + NH3(g) + H2O(g) + SiH4(g) → SiH2OCH(CH2N(CH3)2)(CH3)* + 7.5 H2(g)", "rev-vdW-DF2": 2.72, "r²SCAN+rVV10": 2.81, "optB88-vdW": 2.57, "RPBE": 5.73, "range": "3.16 eV, 91% of their mean size (0.24 eV without RPBE)", "signs": "agree"}, "in_rev-vdW-DF2": {"bonded": "Si to 2 Cu; H to 1 Cu", "bonds_to_the_slab_Å": {"Si20–Cu(s)": [2.3, 2.46], "H21–Cu(s)": [1.85]}, "own_bonds_Å": {"C1–C5": 1.52, "C5–C7": 1.52, "C7–N10": 1.48, "N10–C11": 1.48, "N10–C15": 1.48, "C5–O19": 1.42, "O19–Si20": 1.69, "Si20–H21": 1.57, "Si20–H22": 1.5}, "bader_charge_e": 0.0, "bader_charges_e": {"C1": 0.02, "C5": 0.52, "C7": 0.31, "N10": -0.92, "C11": 0.29, "C15": 0.28, "O19": -1.34, "Si20": 2.02}, "work_function_eV": {"clean": 5.02, "with_it": 3.95}, "d_band_centre_of_the_bonded_atoms_when_clean_eV": -2.44, "largest_move_of_a_slab_atom_Å": 0.27, "wavenumbers_cm-1": "56 57 61 99 105 146 153 172 199 223 231 264 281 295 329 337 372 435 449 494 530 671 702 775 825 868 902 924 955 988 1003 1048 1076 1084 1132 1145 1165 1217 1239 1261 1305 1350 1362 1380 1400 1412 1421 1428 1434 1435 1437 1448 1692 2073 2618 2853 2867 2872 2935 2963 2965 2968 3002 3006 3012 3065", "poses_and_their_eV_above_it_on_the_structures_mesh": [["Si to 2 Cu; H to 1 Cu", 0.0], ["N to 1 Cu; Si to 2 Cu; H to 1 Cu", 0.0], ["Si to 3 Cu; H to 1 Cu", 0.01], ["O to 1 Cu; Si to 3 Cu; H to 1 Cu", 0.01], ["N to 1 Cu; O to 1 Cu; Si to 3 Cu", 0.03]], "structure_Å": "C1 0.00 0.00 3.79; H2 -0.85 -0.57 3.39; H3 -0.22 0.29 4.83; H4 0.88 -0.66 3.78; C5 0.24 1.23 2.93; H6 0.44 0.87 1.88; C7 1.50 1.97 3.38; H8 2.32 1.24 3.30; H9 1.40 2.25 4.45; N10 1.91 3.17 2.61; C11 3.31 3.47 3.00; H12 3.63 4.40 2.50; H13 3.38 3.61 4.10; H14 3.97 2.65 2.69; C15 1.08 4.33 2.99; H16 0.03 4.16 2.73; H17 1.16 4.51 4.09; H18 1.44 5.23 2.46; O19 -0.90 2.08 2.90; Si20 -2.31 1.70 2.04; H21 -3.02 3.10 1.98; H22 -3.21 0.97 3.00; Cu(s) -3.14 3.02 0.14; Cu(s) -1.88 0.74 0.00"}, "run_times": ["a search for a fragment's poses with the learned potential PET-MAD (86 atoms): 631 s on 16 vCPUs (AMD EPYC).", "relaxations with a learned potential, and not DFT (86 atoms): 29 s on one shared H100.", "rev-vdW-DF2 relaxation of a slab, 6 runs (64 to 86 atoms): 33 to 567 s each on 16 vCPUs (AMD EPYC, Intel Xeon).", "rev-vdW-DF2 single point on a slab, with a search for lower electronic states, 4 runs (64 to 86 atoms): 22 to 737 s each on 16 vCPUs (AMD EPYC, Intel Xeon).", "r²SCAN+rVV10 single point on a slab, with a search for lower electronic states, 2 runs (64 to 86 atoms): 210 to 572 s each on 16 vCPUs (AMD EPYC).", "optB88-vdW single point on a slab, with a search for lower electronic states, 2 runs (64 to 86 atoms): 73 to 81 s each on 16 vCPUs (Intel Xeon).", "RPBE single point on a slab, with a search for lower electronic states, 2 runs (64 to 86 atoms): 50 to 56 s each on 16 vCPUs (AMD EPYC).", "rev-vdW-DF2 force constants of an adsorbate by finite differences in the DFT code, 4 runs (86 atoms): 420 to 971 s each on 16 vCPUs (AMD EPYC, Intel Xeon)."]}